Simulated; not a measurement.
{"formula": "C6H18Cl2O6P2Pd", "space_group": "Cc", "property": "Bader charges", "method": {"name": "r²SCAN+rVV10, with Bader's analysis of the density", "program": "our DFT code", "known_error": "In our tests on over 100 crystals, our DFT code's and VASP's mean charges of an element differed by 0.01 e in the median, and by about 0.3 e at most, in perchlorates, where our DFT code's match a calculation with all the electrons."}, "notes": ["Sites are numbered by element in the order of the structure's list, and are given only where an element's atoms differ by 0.05 e or more.", "A Bader charge is not an oxidation state: in a salt it's usually smaller, and in an alloy it also counts how the atoms share the space.", "Our own script averages the atoms' charges, and gives any maximum of the density on a bond between two like atoms of a non-metal or metalloid to those atoms.", "The remaining notes are on the crystal's structure and ground state.", "In a crystal of molecules, the gap in r²SCAN+rVV10 was typically 35 to 45% narrower than by G₀W₀ in our tests."], "structure": {"cell": {"a": 6.647, "b": 16.565, "c": 13.106, "beta": 98.63}, "sites": [["Pd", "4a", 0.0029, 0.1072, 0.0045], ["H", "4a", 0.0401, 0.2643, 0.8569], ["H", "4a", 0.053, 0.2398, 0.7252], ["H", "4a", -0.0069, 0.3219, 0.528], ["H", "4a", 0.1384, 0.233, 0.567], ["H", "4a", 0.1698, 0.4859, 0.112], ["H", "4a", 0.1722, 0.3962, 0.7643], ["H", "4a", 0.2032, 0.3789, 0.1116], ["H", "4a", 0.2965, 0.0712, 0.3477], ["H", "4a", 0.2846, 0.1361, 0.8422], ["H", "4a", 0.3319, 0.064, 0.7467], ["H", "4a", 0.3522, 0.1977, 0.2551], ["H", "4a", 0.3958, 0.0149, 0.461], ["H", "4a", 0.4136, 0.3516, 0.8153], ["H", "4a", 0.4151, 0.1224, 0.4613], ["H", "4a", 0.3854, 0.4039, 0.6959], ["H", "4a", 0.4198, 0.4429, 0.1384], ["H", "4a", 0.4007, 0.2745, 0.9834], ["H", "4a", 0.4196, 0.1654, 0.7392], ["C", "4a", 0.0366, 0.2618, 0.5049], ["C", "4a", 0.2677, 0.4366, 0.0944], ["C", "4a", 0.323, 0.0709, 0.4321], ["C", "4a", 0.3372, 0.4018, 0.7715], ["C", "4a", 0.3907, 0.1166, 0.791], ["C", "4a", 0.4517, 0.2481, 0.2813], ["P", "4a", 0.2524, 0.3453, 0.3889], ["P", "4a", 0.4543, 0.4825, 0.9423], ["O", "4a", 0.0791, 0.4088, 0.3541], ["O", "4a", 0.1322, 0.0807, 0.471], ["O", "4a", 0.14, 0.2653, 0.4152], ["O", "4a", 0.2754, 0.4365, 0.9842], ["O", "4a", 0.3287, 0.3198, 0.2851], ["O", "4a", 0.3965, 0.4783, 0.8213], ["Cl", "4a", 0.0445, 0.2381, 0.0765], ["Cl", "4a", 0.2806, 0.0623, 0.127]], "relaxed_in": "r²SCAN+rVV10", "starting_structure": "a measured one from the Crystallography Open Database"}, "values": {"mean_charges_e": {"Pd": 0.25, "H": 0.07, "C": 0.39, "P": 2.76, "O": -1.36, "Cl": -0.6}, "charges_of_unlike_sites_e": {"H1": 0.05, "H2": 0.04, "H3": 0.06, "H4": 0.07, "H5": 0.06, "H6": 0.06, "H7": 0.1, "H8": 0.05, "H9": 0.04, "H10": 0.1, "H11": 0.1, "H12": 0.07, "H13": 0.07, "H14": 0.08, "H15": 0.07, "H16": 0.06, "H17": 0.07, "H18": 0.07}, "mean_basin_volumes_Å3": {"Pd": 21.0, "H": 6.4, "C": 9.4, "P": 6.9, "O": 14.2, "Cl": 30.9}}, "ground_state": {"method": "r²SCAN+rVV10", "program": "our DFT code", "energy_above_hull_meV_per_atom": 162, "magnetic_order": "none"}, "notes_on_the_results": {"notes": ["The remaining notes are on the crystal's structure and ground state.", "Its volume ends 6% smaller than in the measured structure from which it began. The calculation leaves out thermal and zero-point expansion."]}, "run_times": {"this_property": ["Our DFT code, r²SCAN+rVV10 single point with Bader charges (70 atoms, 75 k-points): 42 s on 16 vCPUs (AMD EPYC)."]}}